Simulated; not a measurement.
{"formula": "Mo2Ga4Al3", "space_group": "C2/m", "property": "Bader charges", "method": {"name": "r²SCAN, with Bader's analysis of the density", "program": "our DFT code", "known_error": "In our tests on over 100 crystals, our DFT code's and VASP's mean charges of an element differed by 0.01 e in the median, and by about 0.3 e at most, in perchlorates, where our DFT code's match a calculation with all the electrons."}, "notes": ["Sites are numbered by element in the order of the structure's list, and are given only where an element's atoms differ by 0.05 e or more.", "A Bader charge is not an oxidation state: in a salt it's usually smaller, and in an alloy it also counts how the atoms share the space.", "Our own script averages the atoms' charges, and gives any maximum of the density on a bond between two like atoms of a non-metal or metalloid to those atoms.", "Electrons between the atoms, as in an electride, count as an atom's unless the density has a maximum there."], "values": {"mean_charges_e": {"Mo": -0.86, "Ga": -0.4, "Al": 1.11}, "charges_of_unlike_sites_e": {"Ga1": -0.53, "Ga2": -0.27, "Al1": 1.26, "Al2": 1.03}, "mean_basin_volumes_Å3": {"Mo": 20.5, "Ga": 16.0, "Al": 9.8}}, "structure": {"cell": {"a": 9.239, "b": 3.619, "c": 8.527, "beta": 109.65}, "sites": [["Mo", "4i", 0.3506, 0, 0.7839], ["Ga", "4i", 0.0195, 0, 0.6716], ["Ga", "4i", 0.3243, 0, 0.1103], ["Al", "2a", 0, 0, 0], ["Al", "4i", 0.3279, 0, 0.4489]], "relaxed_in": "r²SCAN", "starting_structure": "a calculated one from the Alexandria database"}, "ground_state": {"method": "r²SCAN", "program": "our DFT code", "energy_above_hull_meV_per_atom": 87, "magnetic_order": "none"}, "run_times": {"this_property": ["Our DFT code, r²SCAN single point with Bader charges (9 atoms, 675 k-points): 17 s on 16 vCPUs (AMD EPYC)."]}}